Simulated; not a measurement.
{"formula": "Rb3Li2ScF9", "space_group": "P-3m1", "property": "magnetic ground state among collinear orders", "method": {"name": "r²SCAN", "program": "dft", "known_error": "On oxides and halides that come out as metals without a U in our tests, it told rightly whether a magnet has a net moment or is an antiferromagnet in 25 of 44, and gave moments to 32 of 38 that have no magnetic order. Its competing phases and elements may have used any of our builds. Put on one zero, their energies agreed within 0.13 meV per atom in nine of ten, but about one magnetic run in fifty ended in another state."}, "notes": ["The moments are spins alone, and a site's is that within a sphere whose radius is about 0.4 of its atom's shortest bond.", "A label such as F1 counts that element's sites, in the structure's order.", "r²SCAN can give a metal moments that are too large, or that the real one lacks, and can choose the wrong order."], "caution": "Some of these results are doubtful; see the notes after them.", "values": {"magnetic_order": "ferromagnetic", "kind_of_order_is_decided_in_this_method": false, "net_moment_μB_per_formula_unit": 1.0, "magnetisation_T": 0.055, "site_moments_μB": {"F1": 0.33}, "spin_polarisation_at_fermi_level_percent": -100, "whole_band_gap_of_the_insulating_spin_eV": 7.68, "list_of_orders": [{"order": "parallel spins", "energy_meV_per_magnetic_atom": 0}, {"order": "spins opposed in none of the F1–F1 pairs at 2.89 Å and all at 7.33 Å", "energy_meV_per_magnetic_atom": 0.0}, {"order": "spins opposed in 1/3 of the F1–F1 pairs at 2.89 Å and all at 7.33 Å", "energy_meV_per_magnetic_atom": 25}, {"order": "spins opposed in 1/3 of the F1–F1 pairs at 2.89 Å and none at 7.33 Å", "energy_meV_per_magnetic_atom": 25}]}, "structure": {"cell": {"a": 5.782, "c": 7.326}, "sites": [["Rb", "1a", 0, 0, 0], ["Rb", "2d", "1/3", "2/3", 0.3193], ["Li", "2d", "1/3", "2/3", 0.81], ["Sc", "1b", 0, 0, 0.5], ["F", "3e", 0.5, 0, 0], ["F", "6i", 0.1644, 0.8356, 0.6596]], "relaxed_in": "r²SCAN", "starting_structure": "a calculated one from the Alexandria database"}, "ground_state": {"method": "r²SCAN", "program": "dft", "energy_above_hull_meV_per_atom": 40}, "notes_on_the_results": {"notes": ["By their coarse meshes of k-points, the list's energies can be several meV off.", "The polarisation is averaged over about 0.1 eV, and is negative since it favours the minority spin.", "The magnetic order is undecided, since the lowest states are too close to rank with confidence. One of them has opposed spins and no net moment, and the values are for another.", "This is the lowest state found from eight collinear starts. The list's distances and energies, per magnetic atom, are from rougher runs with fewer k-points, on the structure relaxed from parallel spins. With the full k-points, and relaxed only where that promised a gain, the best other state lies within 0.1 meV per magnetic atom of it. The list leaves out further states, from +32 up. The atoms that count as magnetic here are 1/3 of the F.", "The ground state's Fermi level lies about 0.2 eV below a gap of about 7.0 eV, with 1 hole between them for every 15 atoms. It is a half-metal, with its gap in the majority spin. The crystal's carriers and moments are those of holes in its anions' p bands. A functional without exact exchange spreads such holes too far, and so can a hybrid on the same symmetric structure. A real crystal would probably trap them, on single anions or in bonds between two, and not be a magnetic metal."]}}